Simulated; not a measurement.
{"formula": "Ga3O3(PO4)", "space_group": "R3m", "property": "point defect", "of": {"defect": "Zn on Ga's site"}, "method": {"name": "r²SCAN supercell at one k-point, searched from several starting structures in PBEsol, corrected for its size, and set against HSE06's band edges", "program": "VASP 6.6.1, with our DFT code for the band edges and the permittivity, and pydefect 0.10.1 for the correction", "known_error": "Twenty-four acceptors' levels were 0.26 eV from measured ones on average, and mostly too deep, and localised holes were up to 0.8 eV too deep; formation energies were 0.5 eV off for Schottky and Frenkel pairs, nearly all in halides, and a like calculation of neutral oxygen vacancies was 0.8 eV off."}, "notes": ["Charges from +1 to −1 were calculated, in a supercell of 88 atoms whose images lie 10.2 Å apart. There, at one mean-value k-point, away from Γ, VASP relaxed ten defect structures with PBEsol, and then, with r²SCAN, the best at each charge that the defect held. A relaxation stops, often at its first step in the second functional, once it is predicted to gain under 4 meV more in the first or 8 meV in the second, and that gain is counted. One that runs out of steps may have up to 50 meV left. The size correction (after Kumagai and Oba) uses a static permittivity of 7.6 to 9.4 by axis.", "The remaining notes are on the crystal's structure and ground state.", "The gap in r²SCAN is typically 20 to 30% too narrow, by our tests."], "caution": "Some of these results are doubtful; see the notes after them.", "values": {"host_band_gap_eV": 5.43, "stable_charges": [0, -1], "further_charges_may_be_stable": true, "transition_levels": [{"charges": "0/-1", "above_valence_band_eV": 1.88, "below_conduction_band_eV": 3.56, "kind": "hole localised at the defect"}], "formation_energy_with_fermi_level_at_valence_band_top_eV": {"0": 1.96, "-1": 3.83}, "formation_energy_with_fermi_level_in_mid_gap_eV": 1.12, "growth_for_these_energies": {"favours_the_defect": "most", "chemical_potentials_from_elements_at_0_K_eV": {"Zn": -2.53, "Ga": -3.58}, "in_equilibrium_with": ["O₂ gas at 1000 K and 1 bar", "solid GaPO₄ from the Materials Project", "solid ZnGa₂O₄ from the Materials Project"]}, "unpaired_electrons": {"0": 1, "-1": 0}, "capture_of_a_carrier": {"charge_before": 0, "captures": "electron", "zero_phonon_line_eV": 3.56, "relaxation_energy_eV": 1.34, "mean_phonon_energy_meV": 57, "huang_rhys_factor": 23.7, "classical_barrier_to_nonradiative_capture_eV": 0.92, "emission_peak_if_radiative_eV": 2.22, "emission_width_at_300_K_eV": 0.73}}, "structure": {"cell": {"a": 7.904, "c": 6.739}, "sites": [["Ga", "9b", 0.1299, 0.8701, 0], ["P", "3a", 0, 0, 0.5894], ["O", "3a", 0, 0, 0.8238], ["O", "9b", 0.207, 0.793, 0.772], ["O", "9b", 0.2265, 0.7735, 0.1965]], "relaxed_in": "r²SCAN", "starting_structure": "a measured one from the Crystallography Open Database"}, "ground_state": {"method": "r²SCAN", "program": "our DFT code", "energy_above_hull_meV_per_atom": 0, "magnetic_order": "none"}, "notes_on_the_results": {"notes": ["Aligned by the mean electrostatic potential, HSE06's valence-band top lies 0.85 eV below r²SCAN's, and its conduction-band bottom 0.39 eV above r²SCAN's, whose gap is 4.20 eV with the supercell's settings. Unless it is said below, a deep level stays put while those edges move, so its depth changes by that edge's shift.", "At the level (0/−1) the hole is localised on a single O (one with 2 Ga and 1 Zn neighbours). Its energy is taken from the orbital that it empties, in the distorted cell with that orbital filled, since r²SCAN would spread it out, and moves with the valence-band top from r²SCAN to HSE06. It isn't known whether the defect can turn positive, since no starting structure put a second hole into the first one's distortion.", "At a charge of −1, it has 5 O at 1.93 to 2.24 Å, where Ga had 5 O at 1.86 to 2.14 Å. At a charge of 0 the defect has the localised hole. 83% of its orbital is on one O. The O's 2 bonds to Ga, of 1.82 to 1.84 Å, lengthen by between 0.11 and 0.15 Å, and its bond to Zn, of 2.00 Å, lengthens by 0.17 Å.", "At a charge of 0 the defect can capture an electron from the conduction-band bottom, which frees 3.56 eV. The atoms then move, by 2.8 amu^½ Å in mass-weighted distance, and give 1.34 eV to phonons, so the emission peaks at 2.22 eV. Of that relaxation, 0.38 eV is the correction for the cell's size, mostly for the ions' polarisation beyond it. The motion and its forces are only those within the cell. By the forces that set off that motion, the phonons' mean energy is 57 meV, and so the Huang–Rhys factor is 24. That makes the band 0.65 eV wide at half its height in the cold, and 0.73 eV at 300 K. The two states' parabolas cross 0.92 eV up, which is the classical barrier to capture without light. Any error in HSE06's gap passes into these energies. Stiff modes rule the phonons' mean energy, so the Huang–Rhys factor is a lower bound. In our tests in GaN, this method's emission peaks were 0.15 to 0.9 eV too low.", "At a charge of +1, r²SCAN's own state would be stable. It is left out, since this method can't put a further hole's energy on the same footing as the trapped first one's, so the defect may well turn positive.", "These further numbers aren't settled. A state at a charge of +1 isn't counted, since this method can't put a further, loosely held hole on the same footing as the trapped first one. If it is counted, then by r²SCAN's own states, at +1, 0 and −1, without the trapped one, (+1/0) lies 0.86 eV above the valence-band top.", "By this method a hole also traps itself in the perfect crystal, by 0.89 eV, so no more than the rest of its depth binds it to the defect.", "O₂ is taken as no richer than at 1000 K and 1 bar, and all else is at 0 K. With the Fermi level less than 1.60 eV below the conduction-band bottom its energy is below zero, so it would form until it had pushed the Fermi level back.", "Only the nearest neighbours are listed, so longer bonds may be left out. HSE06 often makes so wide a gap too narrow, by a few tenths of an eV or, in the widest, by over 2 eV, so levels may lie further from one edge or both than is given, and one just inside the true gap may be missed. The edges' error also passes into the formation energies of charged states, and of those with a shallow or localised carrier."]}, "run_times": {"this_property": ["Our DFT code, r²SCAN single point (11 atoms, 100 k-points): 9 s on 4 vCPUs (AMD EPYC).", "Our DFT code, HSE06 single point with band energies (11 atoms, 54 k-points, bands at 3 k-points): 27 s on 16 vCPUs (AMD EPYC).", "Our DFT code, r²SCAN single point with band energies (11 atoms, 160 k-points, bands at 4 k-points): 14 s on 4 vCPUs (AMD EPYC).", "Our DFT code, r²SCAN DFPT Γ-point phonons, permittivity and Born charges with their ground state (11 atoms, 100 k-points, further k-points of its own for the field's response): 19 s on 16 vCPUs (AMD EPYC).", "pydefect, finite-size charge corrections, 19 runs: 2 to 4 s each on 4 vCPUs (AMD EPYC), summing to 55 s.", "Its runs, timed or not, include those on the perfect crystal, and any on an element, but not those behind its hull of competing phases."]}}